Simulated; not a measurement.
{"step": "CHCC* → CHC* + C*", "face": "Ir(211)", "about": "Part of a network of reactions for the thermal atomic layer deposition of Ir on itself. The slab was cut from the crystal at rev-vdW-DF2's lattice (a = 3.859 Å), and is 8.5 Å thick, with its lowest 50% of atoms held. It has (111) terraces three atoms wide, between (100) steps. In rev-vdW-DF2's tests of this slab with Cl, CO and an adatom, a finer k-mesh than the energies' moved an energy of adsorption by up to 0.008 eV (0.4%), a wider cell (where the site was the same) by 0.009 eV (0.5%), and more held layers by 0.02 eV (1.2%), where the percentages are of those energies' mean size.", "method": "Plane-wave PAW DFT in our DFT code. rev-vdW-DF2 made the structures and vibrations, from starts that learned potentials proposed, and r²SCAN+rVV10, optB88-vdW and RPBE are single points on those structures. optB88-vdW is close kin to rev-vdW-DF2, so their agreement shows little, and RPBE has no dispersion, so it binds large fragments too weakly. A star marks what is adsorbed. Each fragment is alone in its cell on a clean face, where a film that grows is crowded and rough. Energies are electronic, with no zero-point energy unless they say so. The slab is Ir72, with its lowest 36 atoms held, in a cell of 1.09 nm² by 25 Å, with a dipole correction. Its k-mesh is 2×2 shifted for structures and 3×3 shifted for energies, which are extrapolated from a Gaussian smearing of 0.2 eV. Each energy had a search for lower electronic states. rev-vdW-DF2's also tested for a magnet, and the other methods have spin only where it found one. Wavenumbers are with the slab held still, so by the reduced mass the stretch of a bond to one of its atoms is too low, by up to about half where that atom is much the lighter. Reactants and products are each at their lowest found, and apart, from runs that aren't among those timed here. Atoms count as bonded within 1.22 times the sum of their covalent radii plus 0.1 Å, and hollows of different stacking aren't told apart.", "search": "The learned potential PET-MAD began 18 scans and 40 guesses with the bonds half made, and refined the lowest, which it also tried at 24 other places. Another learned potential climbed from 32 copies of the lowest tops. DFT tried 2 of the lowest paths, and a lower one may exist. Moves between sites and conformers are taken to be faster than the step. One calculator jumped between all these structures, which is the likely cause of any warning on its trajectory's energy.", "known_errors": ["Against 15 barriers of small molecules on Ru, Rh, Ir and NiAl, derived from measurements (three are those of functionals that match molecular beams, one of them RPBE), the mean absolute error was 0.41 eV (46% of the mean size) in rev-vdW-DF2, 0.50 (55%) in r²SCAN+rVV10, 0.35 (39%) in optB88-vdW and 0.16 (18%) in RPBE. On average rev-vdW-DF2 put the 7 from the gas 0.56 eV (77%) too low, the 5 splittings on the surface 0.29 eV (31%) too low and the 3 recombinations 0.28 eV (22%) too high. In rev-vdW-DF2, 29 differences between them of over 0.2 eV (0.87 on average) were 58% off, and 86% had the right sign. So rev-vdW-DF2 missed our pass mark (0.2 eV and 25%, with differences under 50% off and 85% right in sign). RPBE met it. Trends between faces are barely tested. No measured case had a halogen, a precursor or a large ligand, or was on Mo or a silicide.", "A random 162 steps were searched again on PET-MAD alone, about three times as hard and from another seed. In rev-vdW-DF2 its top was over 0.1 eV lower (about 14% of a typical barrier) in 24, and that much higher in 11. Only 10 of the lower ones were converged saddles that lead to the products, and those were at most 0.5 eV lower.", "As a test of the program alone, VASP made r²SCAN+rVV10 single points on the same structures for 1099 steps of smaller fragments without spin. Its barriers differed from our DFT code's by a mean 0.004 eV (0.6% of their mean size), and by at most 0.03."], "outcome": "The top is a saddle that was converged on DFT's forces, with a negative curvature along its mode. DFT relaxations from its two sides gave the structures before and after it. Those could stop at 0.05 eV/Å, so either may be a shelf and no true minimum.", "top_above_the_reactants_eV": {"rev-vdW-DF2": 1.08, "r²SCAN+rVV10": 1.05, "optB88-vdW": 1.13, "RPBE": 1.25, "range": "0.20 eV, 18% of their mean size (0.08 eV without RPBE)"}, "reaction_energy_eV": {"rev-vdW-DF2": -0.69, "r²SCAN+rVV10": -0.83, "optB88-vdW": -0.66, "RPBE": -0.62, "range": "0.21 eV, 30% of their mean size (0.17 eV without RPBE)", "signs": "agree"}, "rates": {"about": "By transition-state theory, at kT/h over the highest in free energy of the top and the two sides, with no tunnelling, diffusion or count of equivalent paths. Where two fragments meet, a constant is per site, and is to be multiplied by both coverages. The adsorbate's atoms vibrate harmonically on a rigid slab, with imaginary modes and those under 50 cm⁻¹ raised to that, which understates the entropy of what is loosely bound.", "°C": [200, 300, 400], "forward": {"rev-vdW-DF2_zero_point_change_to_the_top_eV": -0.04, "rev-vdW-DF2_prefactor_over_the_top_at_300_°C_per_s": "3.7e+12", "log10_rate_constant_per_s": {"rev-vdW-DF2": [1.4, 3.4, 4.8], "r²SCAN+rVV10": [1.8, 3.7, 5.0], "optB88-vdW": [0.9, 3.0, 4.4], "RPBE": [-0.3, 1.9, 3.5], "range": [2.1, 1.8, 1.5], "range_without_RPBE": [0.9, 0.7, 0.6]}}, "backward": {"rev-vdW-DF2_zero_point_change_to_the_top_eV": -0.03, "rev-vdW-DF2_prefactor_over_the_top_at_300_°C_per_s": "9.7e+12", "log10_rate_constant_per_s": {"rev-vdW-DF2": [-5.6, -2.3, 0.0], "r²SCAN+rVV10": [-6.8, -3.3, -0.8], "optB88-vdW": [-5.8, -2.5, -0.1], "RPBE": [-6.6, -3.2, -0.7], "range": [1.2, 1.0, 0.8], "range_without_RPBE": [1.2, 1.0, 0.8]}}}, "in_rev-vdW-DF2": {"apart": {"CHCC*": "C to 3 Ir; C to 2 Ir (×2)", "C*": "C to 3 Ir", "CHC*": "C to 3 Ir; C to 2 Ir"}, "along_the_path": {"before": {"eV_against_the_top_on_the_structures_mesh": -0.91, "parting_C1–C2_Å": 1.45, "bonded": "C to 3 Ir; C to 2 Ir (×2)"}, "top": {"eV_against_the_top_on_the_structures_mesh": 0.0, "parting_C1–C2_Å": 2.1, "bonded": "C to 3 Ir; C to 2 Ir (×2)"}, "after": {"eV_against_the_top_on_the_structures_mesh": -0.42, "parting_C1–C2_Å": 2.97, "bonded": "C to 3 Ir; C to 2 Ir (×2)"}}, "at_the_top": {"bonds_to_the_slab_Å": {"C1–Ir(s)": [1.95, 1.95, 2.07], "C2–Ir(s)": [1.95, 2.13], "C3–Ir(s)": [2.08, 2.09]}, "own_bonds_Å": {"C2–C3": 1.42, "C3–H4": 1.09}, "bader_charge_e": -0.78, "bader_charges_e": {"C1": -0.42, "C2": -0.24, "C3": -0.21, "H4": 0.1}, "work_function_eV": {"clean": 5.53, "with_it": 5.42}, "d_band_centre_of_the_bonded_atoms_when_clean_eV": -2.13, "largest_move_of_a_slab_atom_Å": 0.18, "wavenumbers_cm-1": "335i 325 369 409 442 547 562 589 768 1007 1159 3055", "structure_Å": "C1 0.00 0.00 0.27; C2 -0.61 -1.99 0.52; C3 0.58 -2.74 0.73; H4 1.23 -2.66 1.60; Ir(s) -0.85 -0.99 -1.34; Ir(s) -0.54 1.67 -0.59; Ir(s) 1.73 -0.08 -0.62; Ir(s) -2.36 -2.72 0.06; Ir(s) 1.32 -2.71 -1.23; Ir(s) -0.22 -4.52 0.01"}}, "run_times": ["a search for a fragment's poses with the learned potential PET-MAD (76 atoms): 380 s on 16 vCPUs (Intel Xeon).", "a search for a step's saddles with the learned potential PET-MAD (76 atoms): 950 s on 16 vCPUs (AMD EPYC).", "rev-vdW-DF2 search for a saddle and its ends in our DFT code, with the learned potential PET-MAD choosing the steps (76 atoms): 1,007 s on 16 vCPUs (AMD EPYC).", "rev-vdW-DF2 relaxation of a slab in our DFT code (72 atoms): 37 s on 16 vCPUs (AMD EPYC).", "rev-vdW-DF2 single point on a slab in our DFT code, with a search for lower electronic states, 3 runs (72 to 76 atoms): 23 to 355 s each on 16 vCPUs (AMD EPYC).", "r²SCAN+rVV10 single point on a slab in our DFT code, with a search for lower electronic states, 2 runs (72 to 76 atoms): 120 to 182 s each on 16 vCPUs (AMD EPYC).", "optB88-vdW single point on a slab in our DFT code, with a search for lower electronic states, 2 runs (72 to 76 atoms): 48 to 58 s each on 16 vCPUs (AMD EPYC).", "RPBE single point on a slab in our DFT code, with a search for lower electronic states, 2 runs (72 to 76 atoms): 37 to 108 s each on 16 vCPUs (AMD EPYC, Intel Xeon).", "searches for saddles and their ends with a learned potential, and not DFT (76 atoms): 39 s on one shared H100.", "rev-vdW-DF2 force constants of an adsorbate by finite differences in our DFT code (76 atoms): 390 s on 16 vCPUs (AMD EPYC)."]}